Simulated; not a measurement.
{"formula": "V3Cr3Mn2", "space_group": "Pmmm", "property": "optical response and colour of a metal", "method": {"name": "r²SCAN", "program": "dft", "known_error": "In our tests on 21 metals, its reflectance near 633 nm missed the measured one by 4 percentage points in the median, but by 19 to 28 in copper, TiN and AuAl₂, and in an earlier test by 38 in VN."}, "notes": ["The spectrum is that of independent particles, without local fields or spin–orbit coupling. The free electrons' damping isn't calculated, but taken as 0.1 eV. The transitions between bands are smeared by 0.1 eV, and their lifetimes, which would smooth peaks and dips, are left out.", "A reflectance is a flat surface's at normal incidence, and the colour is that of its mirror reflection in daylight. They and ε are means over polarisations. The film is free-standing and has that mean ε, and the sunlight is AM1.5G. The sphere is far smaller than the wavelength, and a value for a range is a mean over photon energy. The dip is the lowest clear local minimum from 390 to 750 nm, and its place is only rough.", "These are the figures of the magnetic order that is given, and can change much with that order. The plasma energy and colour can be far off if the moments are false.", "The lowest plasmon is taken as the first energy at which ε₁ rises through zero with an ε₂ under 2, or under 5 if that zero is sharp. The strongest peak of energy loss can lie far higher. Over 8 eV ε₁ often grazes zero, so the plasmon can be many eV wide, and another zero could have counted. Its energy hasn't been tested against measurement.", "The remaining notes are on the crystal's structure and ground state.", "r²SCAN puts the magnetic metals Cr, Fe and Co too low in energy beside many of their compounds, so one that has been made can seem unstable, most of all where that element is among its competing phases.", "r²SCAN can give a metal moments that are too large, or that the real one lacks, and can choose the wrong order.", "r²SCAN's large moments on V or Cr made several metals' volumes over 5% too large in our tests."], "values": {"unscreened_plasma_energy_of_free_electrons_eV": 4.16, "least_unscreened_plasma_energy_over_polarisations_eV": 3.8, "polarisation_of_plasmon_and_onset": "along c", "lowest_plasmon_eV": 9.99, "interband_onset_eV": null, "reflectance_percent": {"450 nm": 54, "550 nm": 52, "633 nm": 51, "650 nm": 51}, "permittivity_at_633_nm": {"ε1": 11, "ε2": 22}, "dip_in_reflectance": {"wavelength_nm": 610, "reflectance_percent": 51}, "interband_ε2": {"0.5 eV": 37, "0.75 eV": 33, "1 eV": 26, "1.25 eV": 23, "1.5 eV": 22, "2 eV": 22, "3 eV": 25, "5 eV": 12}, "colour_CIELAB": {"L*": 77, "a*": 0, "b*": -3, "C*": 3}, "sunlight_absorbed_by_an_opaque_piece_percent": 45, "daylight_through_a_10_nm_film_percent": 18, "width_of_hyperbolic_range_eV": 0.0, "absorption_of_a_small_sphere_in_water_um2_per_um3": {"400 to 700 nm": 8.5, "700 to 1350 nm": 4.8}, "mean_interband_ε2_from_800_to_2500_nm": 28}, "structure": {"cell": {"a": 4.17, "b": 4.187, "c": 5.94}, "sites": [["V", "1a", 0, 0, 0], ["V", "1c", 0, 0, 0.5], ["V", "1f", 0.5, 0.5, 0], ["Cr", "1h", 0.5, 0.5, 0.5], ["Cr", "2r", 0, 0.5, 0.2508], ["Mn", "2s", 0.5, 0, 0.2495]], "relaxed_in": "r²SCAN", "starting_structure": "a calculated one from the Alexandria database"}, "ground_state": {"method": "r²SCAN", "program": "dft", "energy_above_hull_meV_per_atom": 21, "magnetic_order": "ferrimagnetic"}, "notes_on_the_results": {"notes": ["The free electrons' plasma energy is 4.16 eV (3.8 along a, 3.8 along b and 4.8 along c). The plasmon is given for light polarised along c, where the crystal conducts best. That polarisation's ε₁ first rises through zero at 1.07 eV, but with an ε₂ of 16 that is too damped to count as a plasmon. The lowest zero that is sharp, or has little loss, is the plasmon at 9.99 eV.", "Up to 8 eV, the mean ε₂ of the transitions between bands has a local peak of 4.4 at 7.5 eV. For light polarised along c, the ε₂ of the transitions between bands is already over 1 at 0.3 eV, the lowest energy that is looked at, so no onset is given. A clear window, in which it stays under 1 just above the plasmon, is looked for only where the plasmon lies under 5 eV.", "The absorption of a small sphere of it in water has no strong, clear peak between 0.5 and 5 eV, but rises to 34 μm² per μm³ by 5 eV. The sphere's plasmon needs ε₁ near −3.5 and a small ε₂.", "From 0.78 eV to 1.06 eV, ε₁ is negative for one polarisation and positive for another, and that is the widest of several such stretches. But to count as hyperbolic it has to be larger in size than ε₂ in both, and no such range is 0.05 eV wide. Within that stretch it comes nearest at 0.99 eV, where ε is 8.3 + 32i along a, 7.6 + 33i along b and −4.8 + 18i along c."]}, "run_times": {"this_property": ["r²SCAN single point with independent-particle optics (8 atoms, 840 k-points, 420-point k-mesh for the optics, 131 bands, k·p interpolation between the k-points, spin-polarised): 66 s on 16 vCPUs (AMD EPYC)."]}}